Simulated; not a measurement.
{"formula": "Ba3V4O13", "space_group": "C2/c", "property": "the electronic and static permittivities, Born charges and optical vibrations at Γ", "method": {"name": "the dielectric response, starting from the crystal as relaxed in r²SCAN0", "program": "our DFT code", "run_in": "r²SCAN0", "as_run": ["Our DFT code calculated the response to a field and the vibrations at Γ by perturbation theory in r²SCAN0, for the relaxed crystal. The force constants come from a coarser k-mesh than usual, and are corrected by the change that r²SCAN shows between the two."], "by_quantity": ["birefringence: r²SCAN0, of the electrons alone, at long wavelengths; in size", "refractive index: r²SCAN0, of the electrons alone, at long wavelengths"], "in_general": "Perturbation theory gives the electronic permittivity and, except in most magnets, the Born charges. Where it can't take the ground state's functional, another stands in. Harmonic vibrations give the ions' part. Against measurements, r²SCAN's electronic permittivity was typically 5% off (HSE06's 2%), at worst 31% high or 66% low, and the top frequency 3%. Across 120 crystals, r²SCAN's static permittivity was typically 4% off below 20, and 21% above. Our DFT code gives the electrons' response and force constants. A repeat uses VASP. Our own scripts take slopes where runs give only forces or Berry phases, impose symmetry and sum rules, find the modes, and apply Gonze and Lee's formulas."}, "notes": ["Our DFT code calculated the response to a field and the vibrations at Γ by perturbation theory in r²SCAN0, for the relaxed crystal. The force constants come from a coarser k-mesh than usual, and are corrected by the change that r²SCAN shows between the two."], "structure": {"cell": {"a": 15.878, "b": 8.859, "c": 10.205, "beta": 111.55}, "sites": [["Ba", "4e", 0, 0.1017, 0.25], ["Ba", "8f", 0.2024, 0.1721, 0.6899], ["V", "8f", 0.0901, 0.1927, -0.0026], ["V", "8f", 0.1108, 0.4772, 0.3636], ["O", "4e", 0, 0.4231, 0.25], ["O", "8f", 0.0193, 0.159, 0.5449], ["O", "8f", 0.1102, 0.3918, -0.0098], ["O", "8f", 0.1286, 0.0962, 0.8909], ["O", "8f", 0.1437, 0.1393, 0.164], ["O", "8f", 0.1616, 0.3212, 0.4354], ["O", "8f", 0.1661, 0.4533, 0.7717]], "relaxed_in": "r²SCAN0", "starting_structure": "a measured one from the Crystallography Open Database"}, "values": {"electronic_permittivity": 3.07, "static_permittivity": 9.3, "refractive_index": 1.753, "birefringence": 0.043, "lowest_optical_vibration_at_Γ_in_cm⁻¹": 52, "highest_vibration_at_Γ_without_the_longitudinal_shift_in_cm⁻¹": 1024, "highest_vibration_at_Γ_with_the_longitudinal_shift_in_cm⁻¹": 1037}, "notes_on_the_results": {"notes": ["Electronic permittivity ε∞, with the ions held: 3.13 along b, and from 2.98 to 3.10 in the plane of a and c, with a mean of 3.07. Well below the gap and above the vibrations, the mean gives a refractive index of 1.753, and the birefringence is 0.043.", "Born charges in e, as means over directions, with their range over an element's sites: Ba +2.67 to +2.97, V +3.58 to +3.94, O −2.15 to −1.59.", "Static permittivity, with the ions free and the cell held: 9.76 along b, and from 8.53 to 9.74 in the plane of a and c, with a mean of 9.34. Of the 6.27 that the ions add to the mean, 0.80 comes from the vibration at 56 cm⁻¹ (kinetic energy 50% O, 28% Ba and 22% V), 0.65 from that at 139 cm⁻¹ (41% Ba, 35% O and 24% V) and 0.57 from that at 72 cm⁻¹ (47% O, 29% Ba and 24% V). The polar vibrations' mean frequency, weighted by what each adds and taken over inverse squares, is 99 cm⁻¹.", "Optical vibrations at Γ, without the longitudinal shift, run from 52 to 1024 cm⁻¹, and number 117. The lowest one's kinetic energy is 43% O, 40% Ba and 17% V, and the highest one's 83% O and 17% V. With the field that a long polar wave brings, the highest frequency in any direction is 1037 cm⁻¹, and that vibration's kinetic energy is 74% O and 25% V."]}, "run_times": {"this_calculation": ["Our DFT code, r²SCAN0 DFPT Γ-point phonons with their ground state (40 atoms, 9 k-points): 1.8 h on 32 vCPUs (AMD EPYC).", "Our DFT code, r²SCAN DFPT Γ-point phonons with their ground state, 2 runs (40 atoms): 66 s (9 k-points) and 92 s (18 k-points) on 16 vCPUs (AMD EPYC).", "Our DFT code, r²SCAN0 single point (40 atoms, 6 k-points): 31 s on 16 vCPUs (AMD EPYC).", "Our DFT code, r²SCAN0 DFPT permittivity and Born charges with their ground state (40 atoms, 6 k-points): 15 min on 32 vCPUs (AMD EPYC).", "Together these used 65 vCPU-hours."]}}